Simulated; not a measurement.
{"formula": "K2CoF5", "space_group": "Pmmm", "property": "band gap", "method": {"name": "HSE06, without phonons or spin–orbit coupling", "program": "dft", "known_error": "In our tests on 44 magnetic insulators of 3d metals, HSE06 missed the measured gap, mostly an edge of absorption, by 0.7 eV on average, and was usually too wide."}, "notes": ["Whether the gap is direct is judged in the zone of the magnetic cell, which is twice as large as the crystal's primitive cell and folds its bands.", "Excitations within a partly filled d shell can absorb light far below this gap.", "The remaining notes are on the crystal's structure and ground state.", "r²SCAN+U can choose the wrong magnetic order, or give one to a crystal that really has none.", "With a U, an order of the d orbitals can distort a crystal far more than it really does."], "values": {"band_gap_eV": 4.06, "gap_type": "direct", "least_direct_gap_eV": 4.06, "sizes_of_the_largest_moments_within_atomic_spheres_μB": {"Co": 3.17, "F": 0.12}}, "structure": {"cell": {"a": 3.887, "b": 5.837, "c": 5.928}, "sites": [["K", "1a", 0, 0, 0], ["K", "1g", 0, 0.5, 0.5], ["Co", "1d", 0.5, 0, 0.5], ["F", "1c", 0, 0, 0.5], ["F", "4v", 0.5, 0.2252, 0.2717]], "relaxed_in": "r²SCAN+U (U = 2.3 eV on Co)", "starting_structure": "a calculated one, made by putting other elements into a structure from the Materials Project or the Crystallography Open Database and relaxing it with the learned potential PET-OMat"}, "ground_state": {"method": "r²SCAN+U", "program": "dft", "energy_above_hull_meV_per_atom": 27, "band_gap_eV": 2.4, "magnetic_order": "antiferromagnetic"}, "notes_on_the_results": {"notes": ["The remaining notes are on the crystal's structure and ground state.", "The crystal's structure is within 0.1 Å of space group P4/mmm.", "The crystal's relaxation began in space group P4/mmm with 8 atoms in the primitive cell, and didn't keep that symmetry.", "The crystal lies 27 meV per atom above another structure of this formula, one built by analogy with a form of K₂FeF₅, in space group C2/m."]}, "run_times": {"this_property": ["HSE06 single point with band energies (16 atoms, 3×3×3 k-mesh, bands at 7 k-points, spin-polarised): 54 s on 16 vCPUs (Intel Xeon)."]}}